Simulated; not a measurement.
{"formula": "SrPt4Ge12", "space_group": "Im-3", "property": "electron–phonon coupling and superconductivity", "method": {"name": "Harmonic phonons and their coupling to the electrons by linear response in r²SCAN, without spin–orbit coupling, and then the isotropic Eliashberg equations, with an assumed μ* of 0.13, the conventional value (arXiv:cond-mat/9604124), which we take at the phonons' root mean square energy", "program": "dft", "known_error": "In our tests on 39 superconductors it gave 0.3 to 5.5 times the measured transition temperature, and typically 1.3 times, on 20 its λ was typically 1.5 times the value inferred from experiment, and a few metals that hardly superconduct, or don't, got transitions of up to 12 K."}, "notes": ["The mesh of phonons stands for a supercell 15 Å wide. The electrons' smearing of 0.4 eV, with which the phonons were calculated, can hide a weak charge-density wave. For the sums over the Fermi surface, the phonons and their coupling were interpolated onto a much denser mesh.", "Spin–orbit coupling is left out, which may matter with Pt.", "Our own script gets the gap at 0 K, which is Δ and not 2Δ, from the isotropic transition by Mitrović's fit, the coherence length from that gap, and the penetration depth from λ and the plasma energy, as means over directions for a crystal without defects."], "values": {"electron_phonon_coupling_lambda": 1.04, "lambda_by_the_element_that_moves": {"Sr": 0.06, "Pt": 0.3, "Ge": 0.68}, "three_lowest_branches_share_of_lambda_percent": 23, "most_strongly_coupled_share_of_the_zone_that_gives_half_of_lambda_percent": 48, "superconducting_temperature_K": 8.0, "superconducting_temperature_at_other_mu_star_K": {"0.10": 9.7, "0.16": 6.5}, "superconducting_temperature_anisotropic_K": 8.2, "superconducting_temperature_by_mcmillans_formula_K": 8.2, "superconducting_temperature_by_allen_and_dynes_formula_K": 8.7, "superconducting_gap_meV": 1.3, "gap_spread_percent": 18, "london_penetration_depth_nm": 80, "coherence_length_nm": 32, "sommerfeld_coefficient_with_phonon_enhancement_mJ_per_K2_per_mol_of_formula_units": 42, "states_of_both_spins_at_fermi_level_per_eV_per_atom": 0.51, "plasma_energy_eV": 3.5, "root_mean_square_fermi_speed_1e6_m_per_s": 0.42, "coupling_weighted_logarithmic_mean_phonon_energy_meV": 11, "coupling_weighted_root_mean_square_phonon_energy_meV": 16, "lambda_times_mean_square_phonon_energy_meV2": 250, "phonon_energy_below_which_half_of_lambda_lies_meV": 13, "highest_phonon_energy_meV": 28}, "measured": ["Measured: Sommerfeld coefficient 2.41 mJ/(K²·mol of atoms) (filled skutterudite, specific heat).", "Measured: electron–phonon coupling constant 0.71 (polycrystal, by McMillan's formula, McMillan formula from Tc and calorimetric Debye temperature).", "Measured: superconducting temperature 5.1 K (filled skutterudite)."], "structure": {"cell": {"a": 8.682}, "sites": [["Sr", "2a", 0, 0, 0], ["Pt", "8c", 0.25, 0.25, 0.25], ["Ge", "24g", 0, 0.1504, 0.3551]], "relaxed_in": "r²SCAN", "starting_structure": "a calculated one from the Materials Cloud three-dimensional crystals database, as copied in the data set Massive Atomic Diversity"}, "ground_state": {"method": "r²SCAN", "program": "dft", "energy_above_hull_meV_per_atom": 21, "magnetic_order": "none"}, "notes_on_the_results": {"notes": ["The anisotropic transition temperature is from equations that let the gap vary over the Fermi surface, and follow the density of states away from the Fermi level. At a quarter of that temperature, the middle 90% of the states at the Fermi level have gaps of 1.22 to 1.48 meV, a spread of 18% of their mean.", "With an eighth of the points on the mesh for the Fermi surface, λ comes out within 1%, and the transition within 0.1 K. The density of states on the mesh for the Fermi surface is 3% above the converged one, so λ is probably about as much too high. The figure that is given for the states at the Fermi level is the converged one, and not the mesh's. The phonons' own mesh wasn't refined."]}, "run_times": {"this_property": ["r²SCAN single point, 2 runs (17 atoms): 8 s (3×3×3 k-mesh) and 20 s (256 k-points) on 4 vCPUs (AMD EPYC).", "r²SCAN relaxation (17 atoms, 5×5×5 k-mesh, 2 steps): 7 s on 16 vCPUs (AMD EPYC).", "r²SCAN DFPT electron–phonon coupling with its ground state, Boltzmann resistivity and Eliashberg equations (17 atoms, 4×4×4 k-mesh, 2×2×2 q-mesh, 12×12×12 fine k- and q-mesh): 15 min on 60 vCPUs (Intel Xeon).", "Together these used 15 vCPU-hours."]}}